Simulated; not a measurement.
{"subject": "Diffusion of one Bi adatom on bare ZrN(100)", "series": ["Adatoms on bare ZrN(100), in which the adatom changes", "Bi adatoms on bare faces of compounds and semiconductors, in which the substrate changes"], "substrate": "The cell has Zr₃₆N₃₆ and one adatom, in 9.71 × 9.71 Å at 90°, and is 22.4 Å high. The slab was cut from the bulk crystal, with 4 atomic layers. The lowest 2 are held at the bulk's places. Its lattice constants are r²SCAN+rVV10's. The clean slab was relaxed in each semilocal method, also from one random shake, which found nothing lower by over 0.02 eV.", "method": {"r²SCAN+rVV10": "Plane-wave PAW in the DFT code, with a cutoff of 510 eV (the middle of a smooth one), 3 × 3 k-points centred on Γ, Gaussian smearing of 0.15 eV extrapolated to zero, and a dipole correction. Spin is collinear, with a free moment. Each site and saddle is converged to 0.03 eV/Å on DFT's own forces, and each saddle's DFT curvature along its path is negative or nearly zero, unless a doubt says otherwise. Forces had an SCF tolerance of 1e-6 eV an atom, which is looser than the default. Each energy had the default, and the program's search for lower electronic states.", "rev-vdW-DF2": "Converged in the same way in the same cell, with a cutoff of 510 eV. Its points began at r²SCAN+rVV10's, and it had no search of its own for other sites or paths.", "RPBE": "Converged in the same way in the same cell, with a cutoff of 510 eV. Its points began at r²SCAN+rVV10's, and it had no search of its own for other sites or paths.", "search": "The learned potential PET-MAD-S v1.6.0, corrected to this case's 13 r²SCAN+rVV10 points, proposed the structures. From 6 unlike places it found 1 site and traced 1 path between sites. Exchange with the surface's atoms isn't covered. Every energy here is DFT's, but which sites a saddle joins, and the stability of each point in other directions, rest on that corrected potential.", "left_out": "The energies have no zero-point or thermal part, and no spin–orbit coupling. The cell is neutral, and the surface has no defects but those named."}, "known_errors": ["Against 87 measured barriers on flat faces, mostly of metals, r²SCAN+rVV10's median error is 26% (0.08 eV), more often too high than too low, which misses our mark of 20%. Between cases that share an adatom or a substrate and differ by over 0.1 eV, it has the right order in 169 of 186 pairs, with a mean error of 47% of the mean difference. The measurements have errors too, and those of different laboratories sometimes differ severalfold. Only 9 of them aren't on metals (Ge(001), Si(001), TiO2(110), graphene), and there the median error is 31% (0.09 eV), or 26% in PBEsol.", "Against 26 measured adsorption energies of metal atoms, nearly all on metals, r²SCAN+rVV10's median error is 26% (0.53 eV; always guessing the measured median gives 15%), and it binds too strongly in 21. That misses our mark of 10%.", "A harder search from other starts, begun on another potential, was made for 19 random cases of this sort (4 slower ones, on the less symmetric faces above all, had not ended, and may do worse). It changed 1 of 18 barriers by over 0.03 eV (+0.12 eV), and 3 more had a value in only one of the searches. Rearranged structures are only met by chance, and it met one over 0.1 eV below the usual search's lowest in 4 of those cases. In one its lowest site was 0.1 eV (3%) lower.", "Thicker or wider slabs of this sort weren't tried with an adatom."], "meanings": "An adsorption energy is from the clean slab and the free atom, and is negative where the atom binds. A barrier for hopping is the highest saddle on the lowest route that was found from the adatom's lowest site to a copy of it, less that site's energy. A structure counts as rearranged, and not as a site, if an atom of the slab has left its place, or if the adatom lies over 2 Å below where it would touch the slab from above (by covalent radii).", "doubts": ["Some of these results are doubtful; see the notes after them."], "energies_eV": {"barrier for hopping, in the easiest direction": {"r²SCAN+rVV10": 0.69, "rev-vdW-DF2": 0.809, "RPBE": 0.572}, "adsorption energy": {"r²SCAN+rVV10": -3.015, "rev-vdW-DF2": -3.047, "RPBE": -2.222}}, "agreement_between_methods": ["The barrier for hopping spans 0.237 eV among these 3 methods, or 34% of their mean size.", "The adsorption energy spans 0.825 eV among these 3 methods, or 30% of their mean size.", "They agree on the sign of each energy that more than one of them gives."], "rates_per_second": {"about": "At 25, 100, 250 and 400 °C, for crossing one copy of that saddle from the site that its barrier counts from, by transition-state theory with no tunnelling or recrossing. Every method takes r²SCAN+rVV10's prefactors, which treat the adatom alone, on a held slab, as a quantum harmonic oscillator. The prefactors haven't been checked against measurements, and an error of 0.1 eV in a barrier changes a rate 49-fold at 25 °C and 5.6-fold at 400 °C.", "hopping, in the easiest direction": {"prefactor": "2.5e12, 2.5e12, 2.5e12, 2.4e12 (from vibrations of 1.6, 1.6 and 3.5 THz at the site, and 1.5 and 2.5 THz across the saddle)", "r²SCAN+rVV10": "5.4e0, 1.2e3, 5.5e5, 1.7e7", "rev-vdW-DF2": "5.2e-2, 2.9e1, 3.9e4, 2.1e6", "RPBE": "5.3e2, 4.6e4, 7.6e6, 1.3e8", "fastest_over_slowest": "1.0e4, 1.6e3, 1.9e2, 59"}}, "routes_in_r²SCAN+rVV10": {"barrier for hopping, in the easiest direction": "Routes of this height span the whole plane. On the corrected potential one of them has 1 move, of 3.2 Å, and advances by (-3.2, 0.0) Å."}, "sites_and_saddles_in_r²SCAN+rVV10": {"lowest site": {"nearest_neighbours_A": "1 N at 2.29, 4 Zr at 3.22", "height_over_the_clean_slab's_outermost_atom_A": 2.13, "most_displaced_atom_of_the_slab": "N, by 0.16 Å", "adatom's_Bader_charge_e": -0.49, "adatom's_Hirshfeld_moment_muB": 0.0, "change_in_the_work_function_eV": 0.63, "atoms_around_the_adatom_A": "Bi 0.00 0.00 0.00; N 0.00 0.00 -2.29; Zr 1.66 -1.66 -2.20; Zr -1.66 -1.66 -2.20; Zr 1.66 1.66 -2.20; Zr -1.66 1.66 -2.20; N 0.00 -3.25 -2.18; N 3.25 0.00 -2.18; N -3.25 0.00 -2.18; N 0.00 3.25 -2.18"}, "saddle of the hop": {"energy_over_the_lowest_site_eV": 0.69, "nearest_neighbours_A": "2 Zr at 3.08", "height_over_the_clean_slab's_outermost_atom_A": 2.64, "most_displaced_atom_of_the_slab": "Zr, by 0.17 Å", "adatom's_Bader_charge_e": -0.76, "adatom's_Hirshfeld_moment_muB": 0.81, "cell's_moment_muB": 0.83, "change_in_the_work_function_eV": 1.53, "adatom's_rough_share_of_the_motion_along_the_path": 0.98, "atoms_around_the_adatom_A": "Bi 0.00 0.00 0.00; Zr 0.00 1.62 -2.61; Zr 0.00 -1.62 -2.61; N 1.70 0.00 -2.78; N -1.71 0.00 -2.78; N 1.61 3.23 -2.66; N 1.61 -3.23 -2.66; N -1.61 3.23 -2.66; N -1.61 -3.23 -2.66"}}, "clean_surface": {"work_function_eV": {"r²SCAN+rVV10": 2.27, "rev-vdW-DF2": 2.72, "RPBE": 2.16}, "top_layer's_d_band_centre_from_the_Fermi_level_eV": {"r²SCAN+rVV10": {"Zr": 1.39}}}, "free_atom": {"moment_muB": {"r²SCAN+rVV10": 3.0, "rev-vdW-DF2": 3.0, "RPBE": 3.0}}, "notes_on_the_results": {"doubts": ["For the lowest site, saddle of the hop and clean slab, the program warned in r²SCAN+rVV10 that some electron density remains in the middle of the vacuum.", "For the lowest site, saddle of the hop and clean slab, the program warned in rev-vdW-DF2 that some electron density remains in the middle of the vacuum.", "For the lowest site, saddle of the hop and clean slab, the program warned in RPBE that some electron density remains in the middle of the vacuum."]}, "run_times": ["r²SCAN+rVV10 relaxation of a clean slab (72 atoms): 314 s on 16 vCPUs (AMD EPYC).", "search for sites and paths on the learned potential PET-MAD-S v1.6.0 (73 atoms): 57 s on 8 vCPUs (Intel Xeon).", "r²SCAN+rVV10 single points that steer the search in the DFT code, 3 runs (73 atoms): 14 to 24 s each on one H100.", "search for sites and paths on the learned potential PET-MAD-S v1.6.0, corrected to the DFT points so far, 2 runs (73 atoms): 136 to 145 s each on 8 vCPUs (Intel Xeon).", "r²SCAN+rVV10 points that settle a minimum, and its search for lower states, in the DFT code (73 atoms): 43 s on one H100.", "r²SCAN+rVV10 points that settle a saddle, and its search for lower states, in the DFT code (73 atoms): 85 s on one H100.", "r²SCAN+rVV10 single point of a clean slab, with the search for lower states, in the DFT code (72 atoms): 300 s on 16 vCPUs (AMD EPYC).", "r²SCAN+rVV10 states of a free atom in the DFT code (1 atoms): 66 s on 8 vCPUs (AMD EPYC).", "r²SCAN+rVV10 single points for the adatom's vibrations in the DFT code, 2 runs (73 atoms): 20 to 36 s each on one H100.", "rev-vdW-DF2 relaxation of a clean slab, 2 runs (72 atoms): 18 to 188 s each on 16 vCPUs (AMD EPYC).", "rev-vdW-DF2 single point of a clean slab, with the search for lower states, in the DFT code (72 atoms): 168 s on 16 vCPUs (AMD EPYC).", "rev-vdW-DF2 states of a free atom in the DFT code (1 atoms): 38 s on 8 vCPUs (AMD EPYC).", "rev-vdW-DF2 points that settle a minimum, and its search for lower states, in the DFT code (73 atoms): 34 s on one H100.", "rev-vdW-DF2 points that settle a saddle, and its search for lower states, in the DFT code (73 atoms): 36 s on one H100.", "RPBE relaxation of a clean slab, 2 runs (72 atoms): 15 to 161 s each on 16 vCPUs (AMD EPYC).", "RPBE single point of a clean slab, with the search for lower states, in the DFT code (72 atoms): 232 s on 16 vCPUs (AMD EPYC).", "RPBE states of a free atom in the DFT code (1 atoms): 24 s on 8 vCPUs (AMD EPYC).", "RPBE points that settle a minimum, and its search for lower states, in the DFT code (73 atoms): 34 s on one H100.", "RPBE points that settle a saddle, and its search for lower states, in the DFT code (73 atoms): 38 s on one H100."]}